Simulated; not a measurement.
{"formula": "Ag5In2Sn2", "space_group": "P-1", "property": "orbital make-up of the electronic states", "method": {"name": "r²SCAN, with Löwdin's projections of the states", "program": "our DFT code", "known_error": "In our tests on 61 crystals, our DFT code and VASP agreed within 0.05 eV on a centre and 1 point on a share nine times in ten, but another choice of orbitals often changes a share by 10 to 60% of itself, and typically moves a centre by 0.1 eV, or by 0.3 for an early metal's d and 0.7 for a metal's p."}, "notes": ["Our DFT code projects the states on free atoms' orbitals, made orthogonal by Löwdin's method, and our own script averages over energy, so counts and shares are approximate.", "A shell's centre is the mean energy of the middle 80% of its filled states, over all its element's atoms, and its marks are the means around their 10% and 90% points. Its count includes its share of the bonds, so a formally empty shell has one too.", "Energies are from the Fermi level, and states are counted down to −12 eV, or −17 for In 5s, In 5p, Sn 5s and Sn 5p. A shell may have gaps between its marks, so its centre is a mean and needn't be a level. Weight in a distant band can pull a mark far out, and the centre too.", "Densities of states are of both spins, and are converged to about 5%, except beside narrow peaks and in dips. Those at the Fermi level are averaged over about 0.1 eV, so beside a steep edge they take in its tail.", "The rest of the states lies in shells that aren't named, such as most elements' outer s, or in no orbital, as between the atoms. Most metals' empty p shells aren't projected on, so their neighbours' counts and shares take in part of that weight.", "These states are calculated without spin–orbit coupling, which would split In 5p and Sn 5p.", "The remaining notes are on the crystal's structure and ground state.", "The crystal's structure is within 0.1 Å of space group C2/m.", "r²SCAN puts grey tin, the reference for Sn, about 0.1 eV per atom too far below white tin, the metal (against the real difference in Mehl et al., arXiv:2010.07168). So a metal's formation energy can be about 0.1 eV too high for each Sn atom, as our fit to measured intermetallics also finds, with a wide scatter. That changes its energy above the hull only where elemental Sn is a competing phase."], "structure": {"cell": {"a": 3.242, "b": 5.245, "c": 11.865, "alpha": 100.9, "beta": 90.26, "gamma": 108.29}, "sites": [["Ag", "1a", 0, 0, 0], ["Ag", "2i", 0.1317, 0.2635, 0.4433], ["Ag", "2i", 0.3041, 0.6044, 0.098], ["In", "2i", 0.3905, 0.7874, 0.7961], ["Sn", "2i", 0.3776, 0.7611, 0.3463]], "relaxed_in": "r²SCAN", "starting_structure": "a calculated one from the Alexandria database"}, "values": {"filled_shells": {"Ag 4d": {"electrons_per_atom": 9.8, "centre_eV": -5.11, "lower_mark_eV": -6.1, "upper_mark_eV": -4.0}, "In 5s": {"electrons_per_atom": 1.4, "centre_eV": -5.32, "lower_mark_eV": -8.7, "upper_mark_eV": -1.0}, "In 5p": {"electrons_per_atom": 2.2, "centre_eV": -3.68, "lower_mark_eV": -8.0, "upper_mark_eV": -0.6}, "Sn 5s": {"electrons_per_atom": 1.6, "centre_eV": -7.09, "lower_mark_eV": -9.9, "upper_mark_eV": -1.7}, "Sn 5p": {"electrons_per_atom": 2.7, "centre_eV": -3.41, "lower_mark_eV": -7.3, "upper_mark_eV": -0.6}}, "states_at_the_fermi_level_per_eV_per_atom": 0.29, "mean_states_per_eV_per_atom_in_ranges_from_the_fermi_level": {"−1.5 to 0 eV": 0.33, "−0.3 to 0 eV": 0.29, "0 to 0.3 eV": 0.28, "0 to 1.5 eV": 0.34}, "shares_at_the_fermi_level_percent": {"Sn 5p": 30, "In 5p": 25, "In 5s": 10, "Ag 4d": 8, "Sn 5s": 7, "the rest": 21}, "states_at_the_fermi_level_per_eV_per_atom_of_its_element": {"Ag 4d": 0.042, "In 5s": 0.12, "In 5p": 0.32, "Sn 5s": 0.088, "Sn 5p": 0.39}}, "ground_state": {"method": "r²SCAN", "program": "our DFT code", "energy_above_hull_meV_per_atom": 104, "magnetic_order": "none"}, "notes_on_the_results": {"notes": ["Within 1.5 eV of the Fermi level the density of states, per eV and atom and averaged over about 0.1 eV, is highest (0.38) at +0.65 eV. Within 1.5 eV of the Fermi level it is lowest (0.28) at +0.15 eV."]}, "run_times": {"this_property": ["Our DFT code, r²SCAN single point with density of states (9 atoms, 252 k-points, 1,764-point k-mesh for the density of states): 68 s on 16 vCPUs (AMD EPYC)."]}}